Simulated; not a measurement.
{"formula": "Ta2Ru3Rh3", "space_group": "Pmmm", "property": "optical response and colour of a metal", "method": {"name": "r²SCAN", "program": "dft", "known_error": "In our tests on 21 metals, its reflectance near 633 nm missed the measured one by 4 percentage points in the median, but by 19 to 28 in copper, TiN and AuAl₂, and in an earlier test by 38 in VN."}, "notes": ["The spectrum is that of independent particles, without local fields or spin–orbit coupling. The free electrons' damping isn't calculated, but taken as 0.1 eV. The transitions between bands are smeared by 0.1 eV, and their lifetimes, which would smooth peaks and dips, are left out.", "A reflectance is a flat surface's at normal incidence, and the colour is that of its mirror reflection in daylight. They and ε are means over polarisations. The film is free-standing and has that mean ε, and the sunlight is AM1.5G. The sphere is far smaller than the wavelength, and a value for a range is a mean over photon energy. The dip is the lowest clear local minimum from 390 to 750 nm, and its place is only rough.", "These are the figures of the magnetic order that is given, and can change much with that order. The plasma energy and colour can be far off if the moments are false.", "The lowest plasmon is taken as the first energy at which ε₁ rises through zero with an ε₂ under 2, or under 5 if that zero is sharp. The strongest peak of energy loss can lie far higher. Over 8 eV ε₁ often grazes zero, so the plasmon can be many eV wide, and another zero could have counted. Its energy hasn't been tested against measurement."], "caution": "The crystal's structure or ground state is in some doubt; see the notes after the results.", "values": {"unscreened_plasma_energy_of_free_electrons_eV": 5.9, "least_unscreened_plasma_energy_over_polarisations_eV": 5.09, "polarisation_of_plasmon_and_onset": "along b", "lowest_plasmon_eV": 10.26, "interband_onset_eV": null, "reflectance_percent": {"450 nm": 63, "550 nm": 58, "633 nm": 56, "650 nm": 55}, "permittivity_at_633_nm": {"ε1": 8.3, "ε2": 29}, "dip_in_reflectance": {"wavelength_nm": 680, "reflectance_percent": 55}, "interband_ε2": {"0.5 eV": 78, "0.75 eV": 43, "1 eV": 35, "1.25 eV": 34, "1.5 eV": 30, "2 eV": 29, "3 eV": 31, "5 eV": 13}, "colour_CIELAB": {"L*": 81, "a*": 0, "b*": -4, "C*": 4}, "sunlight_absorbed_by_an_opaque_piece_percent": 35, "daylight_through_a_10_nm_film_percent": 13, "width_of_hyperbolic_range_eV": 0.0, "absorption_of_a_small_sphere_in_water_um2_per_um3": {"400 to 700 nm": 7.5, "700 to 1350 nm": 4.3}, "mean_interband_ε2_from_800_to_2500_nm": 41}, "structure": {"cell": {"a": 3.862, "b": 3.872, "c": 7.734}, "sites": [["Ta", "2q", 0, 0, 0.2491], ["Ru", "1b", 0.5, 0, 0], ["Ru", "1d", 0.5, 0, 0.5], ["Ru", "1e", 0, 0.5, 0], ["Rh", "1g", 0, 0.5, 0.5], ["Rh", "2t", 0.5, 0.5, 0.251]], "relaxed_in": "r²SCAN", "starting_structure": "a calculated one from the Alexandria database"}, "ground_state": {"method": "r²SCAN", "program": "dft", "energy_above_hull_meV_per_atom": 27, "magnetic_order": "ferromagnetic", "kind_of_order_is_decided_in_this_method": false}, "notes_on_the_results": {"notes": ["The free electrons' plasma energy is 5.90 eV (6.1 along a, 6.4 along b and 5.1 along c). The plasmon is given for light polarised along b, where the crystal conducts best. That polarisation's ε₁ first rises through zero at 1.69 eV, but with an ε₂ of 19 that is too damped to count as a plasmon. The lowest zero that is sharp, or has little loss, is the plasmon at 10.26 eV.", "Up to 8 eV, the mean ε₂ of the transitions between bands has a local peak of 36 at 2.6 eV. For light polarised along b, the ε₂ of the transitions between bands is already over 1 at 0.3 eV, the lowest energy that is looked at, so no onset is given. A clear window, in which it stays under 1 just above the plasmon, is looked for only where the plasmon lies under 5 eV.", "At 633 nm, depending on the polarisation, it reflects 56% along a, 52% along b and 59% along c, a contrast of 6 points by the unrounded values.", "The absorption of a small sphere of it in water has no strong, clear peak between 0.5 and 5 eV, but rises to 35 μm² per μm³ by 5 eV. The sphere's plasmon needs ε₁ near −3.5 and a small ε₂.", "From 2.56 eV to 3.09 eV, ε₁ is negative for one polarisation and positive for another, and that is the widest of several such stretches. But to count as hyperbolic it has to be larger in size than ε₂ in both, and no such range is 0.05 eV wide. Within that stretch it comes nearest at 2.74 eV, where ε is −1.4 + 37i along a, 4.4 + 32i along b and −5.0 + 38i along c.", "The remaining notes are on the crystal's structure and ground state.", "The magnetic order is undecided, since the lowest states are too close to rank with confidence. DFT often gives a metal weak moments that the real one lacks, so this one's may not be real."]}, "run_times": {"this_property": ["r²SCAN single point with independent-particle optics (8 atoms, 800 k-points, 400-point k-mesh for the optics, 141 bands, k·p interpolation between the k-points, spin-polarised): 74 s on 16 vCPUs (AMD EPYC)."]}}